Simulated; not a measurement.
{"formula": "Sr2LaZn", "space_group": "P4mm", "property": "relaxed structure and formation energy", "method": {"name": "r²SCAN", "program": "dft", "known_error": "On alloys and other crystals with few anions or none in our tests, it missed measured formation enthalpies by 0.05 eV per atom and volumes by 1.5% on average. Its competing phases and elements may have used any of our builds. Put on one zero, their energies agreed within 0.13 meV per atom in nine of ten, but about one magnetic run in fifty ended in another state."}, "notes": ["A learned potential took the relaxation's first steps, and DFT finished it. No distortion of lower symmetry was looked for, except any that an order of spins or orbitals brings, so the crystal may be unstable against one.", "The hull is built from a list of measured and predicted phases of these elements, in the same method. Most of those were relaxed by a learned potential and then loosely by DFT, which in a few left the potential's cell as it was.", "The states at the Fermi level are averaged over about 0.1 eV.", "A label such as Sr1 counts that element's sites, in the structure's order.", "The formation energy is relative to fcc Sr (ferromagnetic in r²SCAN, unlike the real metal; the moments lower that metal by about 8 meV per Sr atom), double hcp La and hcp Zn.", "Our list of phases has no other structure of this formula, so none was compared.", "r²SCAN can give a metal moments that are too large, or that the real one lacks, and can choose the wrong order."], "values": {"formation_energy_eV_per_atom": -0.107, "energy_above_hull_meV_per_atom": 57, "cohesive_energy_eV_per_atom": 2.36, "band_gap_eV": 0.0, "states_at_fermi_level_per_eV_per_atom": 0.42, "unenhanced_sommerfeld_coefficient_mJ_per_K2_per_mol_of_atoms": 0.99, "density_g_per_cm3": 4.01, "volume_Å3_per_atom": 39.34, "magnetic_order": "ferromagnetic", "kind_of_order_is_decided_in_this_method": true, "net_moment_μB_per_formula_unit": 0.98, "dimensions_of_bonding": 3, "is_polar": true, "nearest_neighbours_Å": {"La–Zn": 3.18, "Sr–Zn": 3.44, "Sr–Sr": 3.92}, "neighbours": {"Sr1": "4 Zn at 3.44 Å, 1 La at 3.58 Å and 8 Sr (4 at 3.92 and 4 at 4.47 Å)", "Sr2": "8 Sr (4 at 3.92 and 4 at 4.47 Å) and 4 La at 4.19 Å", "La": "4 Zn at 3.18 Å, 5 Sr (1 at 3.58 and 4 at 4.19 Å) and 4 La at 3.92 Å", "Zn": "4 La at 3.18 Å and 4 Sr at 3.44 Å"}, "shortest_distances_of_other_pairs_Å": {"Zn–Zn": 3.92}, "lowest_mixture_of_other_formulas": [{"formula": "LaZn", "space_group": "Pm-3m", "share_of_atoms": 0.5, "formation_energy_eV_per_atom": -0.329, "structure_is_from": "the Materials Project"}, {"formula": "Sr", "share_of_atoms": 0.5}], "energy_above_that_mixture_meV_per_atom": 57}, "structure": {"cell": {"a": 3.923, "c": 10.222}, "sites": [["Sr", "1a", 0, 0, 0], ["Sr", "1b", 0.5, 0.5, 0.3426], ["La", "1a", 0, 0, 0.6497], ["Zn", "1b", 0.5, 0.5, 0.8015]], "relaxed_in": "r²SCAN", "before_relaxation": {"source": "a calculated one from the Alexandria database", "space_group": "P4mm", "cell": {"a": 3.898, "c": 10.174}, "sites": [["Sr", "1a", 0, 0, 0], ["Sr", "1b", 0.5, 0.5, 0.3367], ["La", "1a", 0, 0, 0.64], ["Zn", "1b", 0.5, 0.5, 0.8016]]}}, "run_times": {"relaxation_and_ground_state": ["The learned potential PET-MAD, first guess at the structure, which DFT may not use (4 atoms): 10 s on 4 vCPUs (Intel Xeon).", "r²SCAN single point, 10 runs: from 8 s (4 atoms, 196 k-points, light settings) to 72 s (8 atoms, 128 k-points, spin-polarised, light settings) on 4 vCPUs (AMD EPYC), summing to 5.4 min.", "r²SCAN single point (16 atoms, 64 k-points, spin-polarised, light settings): 26 s on 16 vCPUs (AMD EPYC).", "r²SCAN relaxation (4 atoms, 256 k-points, spin-polarised, 5 steps): 57 s on 4 vCPUs (AMD EPYC).", "r²SCAN relaxation, 3 runs (spin-polarised): from 21 s (8 atoms, 128 k-points, 5 steps) to 63 s (4 atoms, 1,352 k-points, 5 steps) on 16 vCPUs, summing to 2.4 min.", "r²SCAN single point with band energies (4 atoms, 1,352 k-points, bands at 149 k-points, spin-polarised): 42 s on 16 vCPUs (AMD EPYC).", "Together these used 83 vCPU-minutes."]}}